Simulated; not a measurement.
{"formula": "Fe5RhIr2", "space_group": "I4/mmm", "property": "magnetocrystalline anisotropy and orbital moments", "method": {"name": "r²SCAN with spin–orbit coupling, in the projected form, by second variation, summed by tetrahedra, without the spins' canting", "program": "dft", "known_error": "On 20 ferromagnetic metals in our tests, given their measured structures and orders, it had the measured easy direction for 16 and the anisotropy constant within a factor of two for 10, but another order can reverse its sign. r²SCAN has no unique form for spins that can tilt. On 60 random magnets with small cells, in the DFT code but with smearing, older PAW data and coarser k-meshes, the spin–orbit part in its multicollinear form, which we trust less, differed from the projected form's by a median of 21%, and had the other sign for 6."}, "notes": ["These values belong to the calculated collinear order, which may well not be the real one, and another order would have others.", "With so heavy an element, second variation can be a third off a self-consistent result.", "The anisotropy is for 0 K, and includes the dipolar energy. We haven't tested the orbital moments against measurements.", "An element's sites are numbered as they come in the structure.", "The remaining notes are on the crystal's structure and ground state.", "The magnetic orders were compared without spin–orbit coupling, which is strong on Rh and Ir, and can change which is lowest.", "r²SCAN can give a metal moments that are too large, or that the real one lacks, and can choose the wrong order."], "structure": {"cell": {"a": 5.955, "c": 5.936}, "sites": [["Fe", "2a", 0, 0, 0], ["Fe", "8f", 0.25, 0.25, 0.25], ["Rh", "2b", 0, 0, 0.5], ["Ir", "4c", 0, 0.5, 0]], "relaxed_in": "r²SCAN", "starting_structure": "a calculated one from the Alexandria database"}, "values": {"anisotropy_constant_MJ_per_m3": -5.98, "anisotropy_energy_meV_per_magnetic_atom": -0.79, "easy_plane_at_right_angles_to": "c", "direction_is_clear_of_the_k_point_error": true, "field_that_turns_it_out_of_the_plane_T": 7.3, "spin_magnetisation_T": 2.06, "orbital_moments_μB": {"spins along c": {"Fe1": 0.072, "Fe2": 0.091, "Rh": 0.06, "Ir": 0.132}, "spins along a": {"Fe1": 0.066, "Fe2": 0.089, "Rh": 0.07, "Ir": 0.116}}}, "ground_state": {"method": "r²SCAN", "program": "dft", "energy_above_hull_meV_per_atom": 0, "magnetic_order": "ferromagnetic"}, "notes_on_the_results": {"notes": ["Spin–orbit coupling is added to the collinear state by second variation. In r²SCAN the spin moments within atomic spheres are Fe1 2.97, Fe2 3.30, Rh 1.13, Ir 0.92 μB. The magnetic atoms are taken to be those of Fe1 and Fe2.", "The spins lie in the plane at right angles to c. Along c they cost 0.79 meV per magnetic atom more, so K = −5.98 MJ/m³, to within about 0.13 from the k-points and how they are summed.", "In meV per magnetic atom, the energy along a less that along c is made of −0.77 from spin–orbit coupling in second variation with smearing, −0.02 from removing the smearing and +0.00 from the dipolar fields between the atoms (without a sample's shape). Half the change in each element's spin–orbit energy is Fe +0.09, Rh +0.13, Ir −0.97. That splits what two elements cause together equally between them, and would add up to the first part if second order were exact.", "Orbital moments are means over a site's atoms, projected on orthogonalised (Löwdin) atomic orbitals, in second variation, and positive where parallel to the atom's spin.", "As a magnet it has no easy axis, and so no magnetic hardness.", "The dipolar part is summed over the spin density of the run without spin–orbit coupling. It leaves out each atom's field on itself, taking an atom to be all the points that lie nearest to it.", "In its projected form, r²SCAN sees the spin density only along the direction that is being tested, so a tilt of the spins away from that direction has no exchange field. Symmetry lets the spins cant when they lie along some of these directions. The projected form leaves out the energy of that canting, which can exceed the whole anisotropy, and reverse its sign.", "The finest k-mesh has 2,744 points. The directions' energies are summed on it by tetrahedra, which have no smearing but converge more slowly with the k-mesh. The density, the spin and orbital moments and the elements' shares have a Gaussian smearing of 0.1 eV. The PAW data and the cutoff, of 627 eV, are the defaults of the DFT code."]}, "run_times": {"this_property": ["r²SCAN single point (8 atoms, 7×7×7 k-mesh, spin-polarised): 20 s on 4 vCPUs (Intel Xeon).", "NumPy and SciPy, dipolar sum over the spin density: 4 s on 4 vCPUs (Intel Xeon).", "r²SCAN single point with force-theorem magnetic anisotropy, continued from the converged state (8 atoms, 7×7×7 k-mesh, 14×14×14 k-mesh for the non-self-consistent bands, spin-polarised): 3.0 min on 4 vCPUs (Intel Xeon).", "Together these used 14 vCPU-minutes."]}}